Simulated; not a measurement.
{"formula": "Mg2Cd2Te3Se", "space_group": "C2", "property": "point defect", "of": {"defect": "Se vacancy"}, "method": {"name": "DD-RSH-CAM supercell at one k-point, with the atoms held where r²SCAN+rVV10 left them after a search in PBEsol, and corrected for its size", "program": "VASP 6.6.1, with our DFT code for the band gap and the permittivities, and pydefect 0.10.1 for the correction", "known_error": "Seven anion vacancies' levels were 0.2 eV from measured ones on average."}, "notes": ["Charges from +2 to −2 were calculated, in a supercell of 48 atoms whose images lie 11.9 Å apart. There, at one mean-value k-point, away from Γ, VASP relaxed 13 defect structures with PBEsol, and then, with r²SCAN+rVV10, the best at each charge that the defect held. A relaxation stops, often at its first step in the second functional, once it is predicted to gain under 4 meV more in the first or 8 meV in the second, and that gain is counted. One that runs out of steps may have up to 50 meV left. The size correction (after Kumagai and Oba) uses a static permittivity of 8.5 to 8.6 by axis.", "The remaining notes are on the crystal's structure and ground state.", "The gap in r²SCAN+rVV10 is typically 20 to 30% too narrow, by our tests.", "With spin–orbit coupling a gap in r²SCAN+rVV10 is usually too narrow, so it needn't be nearer the real one than the gap without."], "caution": "Some of these results are doubtful; see the notes after them.", "structure": {"cell": {"a": 14.217, "b": 6.359, "c": 6.354, "beta": 116.51}, "sites": [["Mg", "4c", 0.1182, 0, 0.3837], ["Cd", "4c", 0.1219, 0.5252, 0.8632], ["Te", "2a", 0, 0.2572, 0], ["Te", "4c", 0.2498, 0.2652, 0.7406], ["Se", "2b", 0, 0.77, 0.5]], "relaxed_in": "r²SCAN+rVV10", "starting_structure": "a calculated one from the Open Quantum Materials Database"}, "values": {"host_band_gap_eV": 2.88, "stable_charges": [2, 0, -1, -2], "transition_levels": [{"charges": "+2/0", "above_valence_band_eV": 1.49, "below_conduction_band_eV": 1.38}, {"charges": "0/-1", "above_valence_band_eV": 2.75, "below_conduction_band_eV": 0.12}, {"charges": "-1/-2", "above_valence_band_eV": 2.85, "below_conduction_band_eV": 0.03}]}, "ground_state": {"method": "r²SCAN+rVV10", "program": "our DFT code", "energy_above_hull_meV_per_atom": 42, "magnetic_order": "none"}, "notes_on_the_results": {"notes": ["VASP then ran DD-RSH-CAM on five of the defect's structures and on the perfect cell, with the atoms held. Those are the states that were stable in r²SCAN or might become so, and the hybrid hasn't tested any other charge. The valence-band top is the perfect cell's highest level, moved by r²SCAN's step from its k-point to the true top, and the gap of 2.9 eV is DD-RSH-CAM's by our DFT code. These values leave out spin–orbit coupling, which narrows the ground state's gap by 0.20 eV. DD-RSH-CAM's share of exact exchange falls from 100% at short range to 17% at long range, which is the inverse of the crystal's electronic permittivity, and is half way between at 0.4 Å.", "As the Fermi level rises through the gap, the defect's charge goes from +2 to 0, then −1, then −2. (+2/0) lies 1.49 eV above the valence-band top and 1.38 eV below the conduction-band bottom. It takes more than one electron at once (negative U), and there the charge +1 lies 0.46 eV higher. (0/−1) lies 2.75 eV above the valence-band top and 0.12 eV below the conduction-band bottom. (−1/−2) lies 2.85 eV above the valence-band top and 0.03 eV below the conduction-band bottom.", "Counting from the valence-band top, the study from r²SCAN+rVV10's energies, in HSE06's gap of 2.3 eV, has (+2/0) at 0.98 eV; (0/−1) at 2.28 eV. That puts (+2/0) 1.34 eV and (0/−1) 0.04 eV below HSE06's conduction-band bottom.", "At a charge of +2, its 2 nearest Mg (at first 2.57 Å away) move about 0.85 Å outwards, and its 2 nearest Cd (at first 2.68 Å away) move about 0.8 Å outwards. At a charge of 0, its 2 nearest Mg (at first 2.57 Å away) move about 0.1 Å outwards, and its 2 nearest Cd (at first 2.68 Å away) move about 0.75 Å inwards. At a charge of −1, with one unpaired electron and 70% of the atoms' spin on two Cd and two Te, its 2 nearest Mg (at first 2.57 Å away) move about 0.45 Å inwards, and its 2 nearest Cd (at first 2.68 Å away) move about 0.65 Å inwards. At a charge of −2, its 2 nearest Mg (at first 2.57 Å away) move about 0.65 Å inwards, and its 2 nearest Cd (at first 2.68 Å away) move about 0.65 Å inwards.", "That near the conduction-band bottom, and at so high a charge, (−1/−2) may not lie in the gap at all, given the error of the correction for the cell's size.", "The charge −1 is stable by only 0.05 eV, which is within this method's error, so it may not be stable at all."]}, "run_times": {"this_property": ["Our DFT code, r²SCAN DFPT permittivity and Born charges with their ground state (8 atoms, 60 k-points, 7×7×7 k-mesh for the density and further k-points of its own for the field's response): 2.3 min on 16 vCPUs (AMD EPYC).", "Our DFT code, RPA@r²SCAN dielectric matrix at one q-point with its ground state (8 atoms, 4 k-points, 1,072 empty bands, 150 eV screening cutoff): 30 s on 16 vCPUs (AMD EPYC).", "Our DFT code, DD-RSH-CAM single point (8 atoms, 32 k-points): 69 s on 16 vCPUs (AMD EPYC).", "Our DFT code, r²SCAN single point, 2 runs (8 atoms): 16 s (32 k-points) and 25 s (147 k-points) on 4 vCPUs (Intel Xeon).", "Our DFT code, r²SCAN single point with band energies, 2 runs (8 atoms, 32 k-points): 8 s (bands at 5 k-points) and 28 s (bands at 85 k-points) on 4 vCPUs (Intel Xeon 6975P-C).", "Our DFT code, HSE06 single point (8 atoms, 32 k-points): 58 s on 16 vCPUs (AMD EPYC).", "Our DFT code, r²SCAN single point with band energies (8 atoms, 75 k-points, bands at 4 k-points): 17 s on 4 vCPUs (AMD EPYC).", "Our DFT code, r²SCAN DFPT Γ-point phonons, permittivity and Born charges with their ground state (8 atoms, 60 k-points, 6×6×6 k-mesh for the density and further k-points of its own for the field's response): 1.8 min on 16 vCPUs (AMD EPYC).", "pydefect, finite-size charge corrections, 18 runs: 2 to 3 s each on 4 vCPUs (AMD EPYC), summing to 42 s.", "Its runs, timed or not, include those on the perfect crystal, and the semilocal search for the defect's structures."]}}